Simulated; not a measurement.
{"formula": "Hf6CoRh5", "space_group": "Cmmm", "property": "relaxed structure and formation energy", "method": {"name": "r²SCAN", "program": "dft", "known_error": "On magnetic metals in our tests, it missed measured formation enthalpies by 0.08 eV per atom and volumes by 2% on average. Its competing phases and elements may have used any of our builds. Put on one zero, their energies agreed within 0.13 meV per atom in nine of ten, but about one magnetic run in fifty ended in another state."}, "notes": ["A learned potential took the relaxation's first steps, and DFT finished it. No distortion of lower symmetry was looked for, except any that an order of spins or orbitals brings, so the crystal may be unstable against one.", "The values with spin–orbit coupling rest on a further run, with no atom moved and the spins started along c. All the others leave it out.", "The hull is built from a list of measured and predicted phases of these elements, in the same method. Most of those were relaxed by a learned potential and then loosely by DFT, which in a few left the potential's cell as it was.", "In our tests the cohesive energies of 22 transition metals missed by 0.4 eV per atom on average, and a compound carries its elements' errors in proportion.", "The states at the Fermi level are averaged over about 0.1 eV.", "A label such as Hf1 counts that element's sites, in the structure's order.", "The formation energy is relative to hcp Hf, ferromagnetic fcc Co (lower in r²SCAN than its usual form) and fcc Rh.", "Our list of phases has no other structure of this formula, so none was compared.", "r²SCAN puts the magnetic metals Cr, Fe and Co too low in energy beside many of their compounds, so one that has been made can seem unstable, most of all where that element is among its competing phases. In our tests, the formation energies of CoSb, Co₂P, Zr₂Co, HfCo₂, FeGe, FeSi and Cr₃Si lay about 0.1 to 0.2 eV per atom above measured ones, but those of Pt's alloys with Cr or Fe (CrPt₃, FePt, FePt₃ and Fe₃Pt) lay about as far below.", "r²SCAN can give a metal moments that are too large, or that the real one lacks, and can choose the wrong order."], "structure": {"cell": {"a": 4.55, "b": 13.686, "c": 6.573}, "sites": [["Hf", "4k", 0, 0, 0.2465], ["Hf", "8n", 0, 0.3352, 0.2492], ["Co", "2b", 0.5, 0, 0], ["Rh", "2c", 0.5, 0, 0.5], ["Rh", "4i", 0, 0.1677, 0], ["Rh", "4j", 0, 0.1679, 0.5]], "relaxed_in": "r²SCAN", "before_relaxation": {"source": "a calculated one from the Alexandria database", "space_group": "Cmmm", "cell": {"a": 4.607, "b": 13.8, "c": 6.492}, "sites": [["Hf", "4k", 0, 0, 0.2453], ["Hf", "8n", 0, 0.3358, 0.2483], ["Co", "2b", 0.5, 0, 0], ["Rh", "2c", 0.5, 0, 0.5], ["Rh", "4i", 0, 0.1677, 0], ["Rh", "4j", 0, 0.1678, 0.5]]}}, "values": {"formation_energy_eV_per_atom": -0.798, "energy_above_hull_meV_per_atom": 59, "cohesive_energy_eV_per_atom": 6.64, "band_gap_eV": 0.0, "states_at_fermi_level_per_eV_per_atom": 0.72, "unenhanced_sommerfeld_coefficient_mJ_per_K2_per_mol_of_atoms": 1.7, "density_g_per_cm3": 13.34, "volume_Å3_per_atom": 17.05, "magnetic_order": "antiferromagnetic", "kind_of_order_is_decided_in_this_method": true, "net_moment_μB_per_formula_unit": 0.0, "formation_energy_with_spin_orbit_eV_per_atom": -0.806, "band_gap_with_spin_orbit_eV": 0.0, "states_at_fermi_level_with_spin_orbit_per_eV_per_atom": 0.73, "dimensions_of_bonding": 3, "is_polar": false, "nearest_neighbours_Å": {"Hf–Co": 2.79, "Hf–Rh": 2.79}, "neighbours": {"Hf1": "2 Co at 2.79 Å, 6 Rh (2 at 2.81, 2 at 2.82 and 2 at 2.84 Å) and 6 Hf (4 at 3.20, 1 at 3.24 and 1 at 3.33 Å)", "Hf2": "1 Co at 2.79 Å, 7 Rh at 2.79 to 2.82 Å and 6 Hf at 3.20 to 3.30 Å", "Co": "8 Hf at 2.79 Å and 6 Rh (4 at 3.23 and 2 at 3.29 Å)", "Rh1": "8 Hf (4 at 2.79 and 4 at 2.82 Å), 4 Rh at 3.23 Å and 2 Co at 3.29 Å", "Rh2": "8 Hf (4 at 2.80, 2 at 2.81 and 2 at 2.82 Å), 4 Rh (2 at 3.20 and 2 at 3.29 Å) and 2 Co at 3.23 Å", "Rh3": "8 Hf (4 at 2.81, 2 at 2.82 and 2 at 2.84 Å) and 6 Rh (2 at 3.20, 2 at 3.23 and 2 at 3.29 Å)"}, "lowest_mixture_of_other_formulas": [{"formula": "HfRh", "space_group": "Cmcm", "share_of_atoms": 0.833, "formation_energy_eV_per_atom": -0.946, "structure_is_by_analogy": true}, {"formula": "HfCo", "space_group": "Pm-3m", "share_of_atoms": 0.167, "formation_energy_eV_per_atom": -0.412, "structure_is_from": "the Materials Project"}], "energy_above_that_mixture_meV_per_atom": 59}, "run_times": {"relaxation_and_ground_state": ["The learned potential PET-OMat, first guess at the structure, which DFT may not use (12 atoms): 10 s on 4 vCPUs (Intel Xeon).", "r²SCAN single point, 2 runs (12 atoms): 15 s (48 k-points, spin-polarised) and 32 s (216 k-points, light settings) on 4 vCPUs.", "r²SCAN single point, 11 runs (spin-polarised): from 15 s (12 atoms, 216 k-points, light settings) to 1.8 min (24 atoms, 216 k-points) on 16 vCPUs (Intel Xeon), summing to 8.8 min.", "r²SCAN relaxation, 3 runs (spin-polarised): from 51 s (24 atoms, 96 k-points, 8 steps) to 2.9 min (24 atoms, 216 k-points, 5 steps) on 16 vCPUs, summing to 6.1 min.", "r²SCAN single point with band energies (24 atoms, 216 k-points, bands at 119 k-points, spin-polarised): 2.2 min on 16 vCPUs (Intel Xeon).", "r²SCAN single point with density of states (24 atoms, 81 k-points, 648-point k-mesh for the density of states, spin-polarised): 2.7 min on 16 vCPUs (Intel Xeon).", "r²SCAN+SOC single point with density of states (24 atoms, 81 k-points, 648-point k-mesh for the density of states): 11 min on 16 vCPUs (Intel Xeon).", "Together these used 8.2 vCPU-hours."]}}